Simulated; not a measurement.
{"formula": "Ca3Pd2Ga3Ge", "space_group": "P-62m", "property": "relaxed structure and formation energy", "method": {"name": "r²SCAN", "program": "dft", "known_error": "On alloys and other crystals with few anions or none in our tests, it missed measured formation enthalpies by 0.05 eV per atom and volumes by 1.5% on average. Its competing phases and elements may have used any of our builds. Put on one zero, their energies agreed within 0.13 meV per atom in nine of ten, but about one magnetic run in fifty ended in another state."}, "notes": ["A learned potential took the relaxation's first steps, and DFT finished it. No distortion of lower symmetry was looked for, except any that an order of spins or orbitals brings, so the crystal may be unstable against one.", "The hull is built from a list of measured and predicted phases of these elements, in the same method. Most of those were relaxed by a learned potential and then loosely by DFT, which in a few left the potential's cell as it was.", "In our tests the cohesive energies of 22 transition metals missed by 0.4 eV per atom on average, and a compound carries its elements' errors in proportion.", "The states at the Fermi level are averaged over about 0.1 eV.", "Our list of phases has no other structure of this formula, so none was compared."], "values": {"formation_energy_eV_per_atom": -0.631, "energy_above_hull_meV_per_atom": 117, "cohesive_energy_eV_per_atom": 3.61, "band_gap_eV": 0.0, "states_at_fermi_level_per_eV_per_atom": 0.29, "unenhanced_sommerfeld_coefficient_mJ_per_K2_per_mol_of_atoms": 0.69, "density_g_per_cm3": 5.56, "volume_Å3_per_atom": 20.42, "magnetic_order": "none", "dimensions_of_bonding": 3, "is_polar": false, "nearest_neighbours_Å": {"Pd–Ga": 2.74, "Ga–Ge": 2.75, "Ca–Pd": 2.97}, "neighbours": {"Ca": "4 Pd at 2.97 Å, 1 Ge at 2.98 Å and 6 Ga (2 at 3.13 and 4 at 3.27 Å)", "Pd": "3 Ga at 2.74 Å and 6 Ca at 2.97 Å", "Ga": "2 Pd at 2.74 Å, 2 Ge at 2.75 Å, 6 Ca (2 at 3.13 and 4 at 3.27 Å) and 2 Ga at 3.33 Å", "Ge": "6 Ga at 2.75 Å and 3 Ca at 2.98 Å"}, "shortest_distances_of_other_pairs_Å": {"Ca–Ca": 3.86, "Pd–Pd": 3.95, "Ge–Ge": 3.95}, "lowest_mixture_of_other_formulas": [{"formula": "Ca3Ga2Ge2", "space_group": "Immm", "share_of_atoms": 0.389, "formation_energy_eV_per_atom": -0.706, "structure_is_by_analogy": true}, {"formula": "CaPdGa", "space_group": "Pnma", "share_of_atoms": 0.278, "formation_energy_eV_per_atom": -0.773, "structure_is_by_analogy": true}, {"formula": "CaPd3Ga2", "space_group": "Imma", "share_of_atoms": 0.222, "formation_energy_eV_per_atom": -0.818, "structure_is_from": "our own calculations"}, {"formula": "Ca2PdGa3", "space_group": "Cm", "share_of_atoms": 0.111, "formation_energy_eV_per_atom": -0.694, "structure_is_from": "Alexandria"}], "energy_above_that_mixture_meV_per_atom": 117}, "structure": {"cell": {"a": 7.333, "c": 3.946}, "sites": [["Ca", "3f", 0.4059, 0, 0], ["Pd", "2d", "1/3", "2/3", 0.5], ["Ga", "3g", 0.7382, 0, 0.5], ["Ge", "1a", 0, 0, 0]], "relaxed_in": "r²SCAN", "before_relaxation": {"source": "a calculated one from the Open Quantum Materials Database", "space_group": "P-62m", "cell": {"a": 7.41, "c": 3.969}, "sites": [["Ca", "3f", 0.4044, 0, 0], ["Pd", "2d", "1/3", "2/3", 0.5], ["Ga", "3g", 0.7371, 0, 0.5], ["Ge", "1a", 0, 0, 0]]}}, "notes_on_the_results": {"notes": ["The formation energy is relative to fcc Ca, fcc Pd (ferromagnetic in r²SCAN, unlike the real metal; the moments lower that metal by about 10 meV per Pd atom), α-Ga and diamond Ge.", "No moments survive from a start with parallel spins."]}, "run_times": {"relaxation_and_ground_state": ["The learned potential PET-MAD, first guess at the structure, which DFT may not use (9 atoms): 14 s on 4 vCPUs (AMD EPYC).", "r²SCAN single point, 4 runs (9 atoms): from 9 s (225 k-points, light settings) to 24 s (637 k-points) on 4 vCPUs, summing to 72 s.", "r²SCAN relaxation (9 atoms, 225 k-points, 5 steps): 21 s on 4 vCPUs (AMD EPYC).", "r²SCAN single point with band energies (9 atoms, 270 k-points, bands at 128 k-points): 13 s on 16 vCPUs (AMD EPYC).", "Together these used 11 vCPU-minutes."]}}